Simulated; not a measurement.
{"formula": "SrGe2O5", "space_group": "P-1", "property": "shifts of the vibrations at Γ with pressure", "method": {"name": "harmonic modes at Γ, from force constants by perturbation theory in r²SCAN, in cells with 2% less and more volume, with the shape and atoms relaxed", "program": "The DFT code, with our own scripts for the modes and their slopes", "known_error": "In our tests on 14 insulators without moments, half of 62 measured slopes, all under 10 cm⁻¹ per GPa, were met within 0.4, and nine in ten within 1.1."}, "notes": ["A Grüneisen parameter is −d ln ν/d ln V, and a slope is that times the frequency over the bulk modulus, both at zero pressure and 0 K.", "In our tests, two codes' Grüneisen parameters differed by up to 0.15 for lines above 170 cm⁻¹, and mostly by up to 0.4 for those from 90 to 150, and none under 90 was compared. For a line near 90 cm⁻¹ that pressure softens fast, they were −5.9 and −4.4.", "Polar modes are taken at their transverse frequencies.", "The cell's angles change too, so the axes' changes needn't add up to the volume's.", "The remaining notes are on the crystal's structure and ground state.", "The gap in r²SCAN is typically 20 to 30% too narrow, by our tests."], "values": {"highest_mode_slope_cm-1_per_GPa": 5.7, "highest_mode_gruneisen_parameter": 0.72, "least_gruneisen_parameter_of_modes_from_50_cm-1": null, "modes": [{"frequency_cm-1": 78, "symmetry": "Ag", "allowed_in": "Raman", "gruneisen_parameter": null, "slope_cm-1_per_GPa": null, "kinetic_energy_and_motion": "Sr 67%, Ge 17%, O 16%"}, {"frequency_cm-1": 120, "symmetry": "Au", "allowed_in": "infrared", "gruneisen_parameter": 4.5, "slope_cm-1_per_GPa": 5.0, "kinetic_energy_and_motion": "Sr 63%, Ge 24%"}, {"frequency_cm-1": 124, "symmetry": "Ag", "allowed_in": "Raman", "gruneisen_parameter": 2.7, "slope_cm-1_per_GPa": 3.1, "kinetic_energy_and_motion": "O 48%, Sr 27%, Ge 25%"}, {"frequency_cm-1": 140, "symmetry": "Ag", "allowed_in": "Raman", "gruneisen_parameter": 1.6, "slope_cm-1_per_GPa": 2.1, "kinetic_energy_and_motion": "Sr 57%, Ge 24%, O 18%"}, {"frequency_cm-1": 156, "symmetry": "Au", "allowed_in": "infrared", "gruneisen_parameter": 2.6, "slope_cm-1_per_GPa": 3.8, "kinetic_energy_and_motion": "Ge 75%, Sr 20%"}, {"frequency_cm-1": 164, "symmetry": "Ag", "allowed_in": "Raman", "gruneisen_parameter": 0.8, "slope_cm-1_per_GPa": 1.3, "kinetic_energy_and_motion": "Sr 56%, O 23%, Ge 21%"}, {"frequency_cm-1": 164, "symmetry": "Au", "allowed_in": "infrared", "gruneisen_parameter": 0.5, "slope_cm-1_per_GPa": 0.7, "kinetic_energy_and_motion": "Sr 58%, Ge 32%"}, {"frequency_cm-1": 193, "symmetry": "Au", "allowed_in": "infrared", "gruneisen_parameter": -0.1, "slope_cm-1_per_GPa": -0.2, "kinetic_energy_and_motion": "Ge 73%, O 24%"}, {"frequency_cm-1": 212, "symmetry": "Au", "allowed_in": "infrared", "gruneisen_parameter": 2.12, "slope_cm-1_per_GPa": 4.2, "kinetic_energy_and_motion": "Ge 50%, Sr 29%, O 22%"}, {"frequency_cm-1": 219, "symmetry": "Ag", "allowed_in": "Raman", "gruneisen_parameter": 0.39, "slope_cm-1_per_GPa": 0.8, "kinetic_energy_and_motion": "Sr 41%, Ge 36%, O 23%"}, {"frequency_cm-1": 225, "symmetry": "Ag", "allowed_in": "Raman", "gruneisen_parameter": 0.98, "slope_cm-1_per_GPa": 2.0, "kinetic_energy_and_motion": "Ge 43%, Sr 33%, O 24%"}, {"frequency_cm-1": 226, "symmetry": "Au", "allowed_in": "infrared", "gruneisen_parameter": 1.02, "slope_cm-1_per_GPa": 2.1, "kinetic_energy_and_motion": "O 49%, Ge 34%, Sr 18%"}, {"frequency_cm-1": 252, "symmetry": "Au", "allowed_in": "infrared", "gruneisen_parameter": 0.92, "slope_cm-1_per_GPa": 2.1, "kinetic_energy_and_motion": "Ge 62%, O 37%"}, {"frequency_cm-1": 261, "symmetry": "Ag", "allowed_in": "Raman", "gruneisen_parameter": 0.77, "slope_cm-1_per_GPa": 1.9, "kinetic_energy_and_motion": "O 82%"}, {"frequency_cm-1": 266, "symmetry": "Au", "allowed_in": "infrared", "gruneisen_parameter": 1.32, "slope_cm-1_per_GPa": 3.2, "kinetic_energy_and_motion": "O 60%, Ge 34%"}, {"frequency_cm-1": 285, "symmetry": "Ag", "allowed_in": "Raman", "gruneisen_parameter": 1.1, "slope_cm-1_per_GPa": 2.9, "kinetic_energy_and_motion": "O 91%"}, {"frequency_cm-1": 287, "symmetry": "Au", "allowed_in": "infrared", "gruneisen_parameter": 2.34, "slope_cm-1_per_GPa": 6.2, "kinetic_energy_and_motion": "O 69%, Ge 27%"}, {"frequency_cm-1": 296, "symmetry": "Ag", "allowed_in": "Raman", "gruneisen_parameter": 0.93, "slope_cm-1_per_GPa": 2.6, "kinetic_energy_and_motion": "O 58%, Ge 37%"}, {"frequency_cm-1": 302, "symmetry": "Au", "allowed_in": "infrared", "gruneisen_parameter": 0.47, "slope_cm-1_per_GPa": 1.3, "kinetic_energy_and_motion": "O 51%, Ge 48%"}, {"frequency_cm-1": 311, "symmetry": "Au", "allowed_in": "infrared", "gruneisen_parameter": 0.82, "slope_cm-1_per_GPa": 2.4, "kinetic_energy_and_motion": "Ge 62%, O 37%"}, {"frequency_cm-1": 324, "symmetry": "Au", "allowed_in": "infrared", "gruneisen_parameter": 0.33, "slope_cm-1_per_GPa": 1.0, "kinetic_energy_and_motion": "O 63%, Ge 33%"}, {"frequency_cm-1": 333, "symmetry": "Au", "allowed_in": "infrared", "gruneisen_parameter": 0.92, "slope_cm-1_per_GPa": 2.8, "kinetic_energy_and_motion": "O 70%, Ge 24%"}, {"frequency_cm-1": 345, "symmetry": "Ag", "allowed_in": "Raman", "gruneisen_parameter": 1.17, "slope_cm-1_per_GPa": 3.7, "kinetic_energy_and_motion": "O 97%"}, {"frequency_cm-1": 351, "symmetry": "Ag", "allowed_in": "Raman", "gruneisen_parameter": 0.86, "slope_cm-1_per_GPa": 2.8, "kinetic_energy_and_motion": "O 98%"}, {"frequency_cm-1": 378, "symmetry": "Au", "allowed_in": "infrared", "gruneisen_parameter": 0.18, "slope_cm-1_per_GPa": 0.6, "kinetic_energy_and_motion": "O 77%, Ge 21%"}, {"frequency_cm-1": 400, "symmetry": "Ag", "allowed_in": "Raman", "gruneisen_parameter": 0.65, "slope_cm-1_per_GPa": 2.4, "kinetic_energy_and_motion": "O 91%"}, {"frequency_cm-1": 411, "symmetry": "Au", "allowed_in": "infrared", "gruneisen_parameter": 1.34, "slope_cm-1_per_GPa": 5.1, "kinetic_energy_and_motion": "O 77%, Ge 22%"}, {"frequency_cm-1": 436, "symmetry": "Ag", "allowed_in": "Raman", "gruneisen_parameter": 0.57, "slope_cm-1_per_GPa": 2.3, "kinetic_energy_and_motion": "O 91%"}, {"frequency_cm-1": 437, "symmetry": "Au", "allowed_in": "infrared", "gruneisen_parameter": 0.46, "slope_cm-1_per_GPa": 1.9, "kinetic_energy_and_motion": "O 89%"}, {"frequency_cm-1": 454, "symmetry": "Ag", "allowed_in": "Raman", "gruneisen_parameter": 0.59, "slope_cm-1_per_GPa": 2.5, "kinetic_energy_and_motion": "O 97%"}, {"frequency_cm-1": 473, "symmetry": "Au", "allowed_in": "infrared", "gruneisen_parameter": 0.62, "slope_cm-1_per_GPa": 2.7, "kinetic_energy_and_motion": "O 55%, Ge 45%"}, {"frequency_cm-1": 476, "symmetry": "Au", "allowed_in": "infrared", "gruneisen_parameter": 0.46, "slope_cm-1_per_GPa": 2.0, "kinetic_energy_and_motion": "O 74%, Ge 26%; stretches Ge–O"}, {"frequency_cm-1": 484, "symmetry": "Ag", "allowed_in": "Raman", "gruneisen_parameter": 0.79, "slope_cm-1_per_GPa": 3.5, "kinetic_energy_and_motion": "O 95%"}, {"frequency_cm-1": 523, "symmetry": "Ag", "allowed_in": "Raman", "gruneisen_parameter": 0.57, "slope_cm-1_per_GPa": 2.8, "kinetic_energy_and_motion": "O 94%"}, {"frequency_cm-1": 536, "symmetry": "Au", "allowed_in": "infrared", "gruneisen_parameter": 0.62, "slope_cm-1_per_GPa": 3.1, "kinetic_energy_and_motion": "O 94%"}, {"frequency_cm-1": 628, "symmetry": "Ag", "allowed_in": "Raman", "gruneisen_parameter": 1.07, "slope_cm-1_per_GPa": 6.2, "kinetic_energy_and_motion": "O 89%; stretches Ge–O"}, {"frequency_cm-1": 674, "symmetry": "Ag", "allowed_in": "Raman", "gruneisen_parameter": 0.77, "slope_cm-1_per_GPa": 4.8, "kinetic_energy_and_motion": "O 86%; stretches Ge–O"}, {"frequency_cm-1": 681, "symmetry": "Au", "allowed_in": "infrared", "gruneisen_parameter": 0.79, "slope_cm-1_per_GPa": 5.0, "kinetic_energy_and_motion": "O 86%; stretches Ge–O"}, {"frequency_cm-1": 710, "symmetry": "Au", "allowed_in": "infrared", "gruneisen_parameter": 0.79, "slope_cm-1_per_GPa": 5.2, "kinetic_energy_and_motion": "O 85%, Ge 15%; stretches Ge–O"}, {"frequency_cm-1": 712, "symmetry": "Ag", "allowed_in": "Raman", "gruneisen_parameter": 1.11, "slope_cm-1_per_GPa": 7.3, "kinetic_energy_and_motion": "O 85%; stretches Ge–O"}, {"frequency_cm-1": 728, "symmetry": "Au", "allowed_in": "infrared", "gruneisen_parameter": 1.08, "slope_cm-1_per_GPa": 7.3, "kinetic_energy_and_motion": "O 85%; stretches Ge–O"}, {"frequency_cm-1": 787, "symmetry": "Au", "allowed_in": "infrared", "gruneisen_parameter": 0.78, "slope_cm-1_per_GPa": 5.7, "kinetic_energy_and_motion": "O 94%; stretches Ge–O"}, {"frequency_cm-1": 790, "symmetry": "Au", "allowed_in": "infrared", "gruneisen_parameter": 0.87, "slope_cm-1_per_GPa": 6.4, "kinetic_energy_and_motion": "O 96%; stretches Ge–O"}, {"frequency_cm-1": 798, "symmetry": "Ag", "allowed_in": "Raman", "gruneisen_parameter": 0.83, "slope_cm-1_per_GPa": 6.2, "kinetic_energy_and_motion": "O 100%; stretches Ge–O"}, {"frequency_cm-1": 850, "symmetry": "Ag", "allowed_in": "Raman", "gruneisen_parameter": 0.72, "slope_cm-1_per_GPa": 5.7, "kinetic_energy_and_motion": "O 93%; stretches Ge–O"}], "bulk_modulus_GPa": 108, "percent_change_of_axes_for_1_percent_of_volume": {"a": 0.51, "b": 0.18, "c": 0.22}}, "structure": {"cell": {"a": 5.565, "b": 5.632, "c": 6.936, "alpha": 105.64, "beta": 101.31, "gamma": 106.67}, "sites": [["Sr", "2i", 0.3459, 0.6777, 0.2216], ["Ge", "1a", 0, 0, 0], ["Ge", "1b", 0, 0, 0.5], ["Ge", "2i", 0.3018, 0.6818, 0.7314], ["O", "2i", 0.0385, 0.9141, 0.2362], ["O", "2i", 0.0797, 0.695, 0.8798], ["O", "2i", 0.2444, 0.3592, 0.5698], ["O", "2i", 0.2899, 0.8852, 0.5803], ["O", "2i", 0.3885, 0.2244, 0.0834]], "relaxed_in": "r²SCAN", "starting_structure": "a guess, made by putting other elements into another crystal's structure, and relaxing or resizing it with learned potentials"}, "ground_state": {"method": "r²SCAN", "program": "dft", "energy_above_hull_meV_per_atom": 10, "magnetic_order": "none"}, "notes_on_the_results": {"notes": ["The line at 78 cm⁻¹ moves too unevenly on the two sides to have a single slope. Squeezing and stretching give Grüneisen parameters of 6.65 and 3.94. Any other figure for such a line is the mean of the two sides', and counts as no value.", "A separate calculation of its harmonic spectrum, by frozen waves, found no imaginary mode at its own wavevectors."]}, "run_times": {"this_property": ["r²SCAN relaxation in a fixed cell, 11 runs (16 atoms, 245 k-points): from 16 s (2 steps) to 35 s (5 steps) on 16 vCPUs (AMD EPYC), summing to 5.3 min.", "r²SCAN DFPT Γ-point phonons with their ground state, 3 runs (16 atoms, 48 k-points): 32 to 42 s each on 16 vCPUs (Intel Xeon), summing to 1.8 min.", "Together these used 1.9 vCPU-hours."]}}